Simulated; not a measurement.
{"material": "amorphous Si₅₁B₄₉ oxynitride with 26% N", "nominal_atomic_percent": {"B": 19.19, "N": 15.82, "O": 45.02, "Si": 19.98}, "how_its_cells_were_made": "The learned potential PET-MAD-S 1.6 cooled 6 melts of about 101 atoms (starting temperature 4000 to 4400 K) at 110 to 120 K/ps, with its pressure corrected to DFT's, to 45% of their starting temperature, and then to 300 K in a few ps. VASP, in r²SCAN+rVV10 without spin, then relaxed each glass's atoms and volume at 0 K. Springs kept the hot anions from pairing. So fast a quench leaves more disorder than a real glass has, and the composition may really crystallise or unmix.", "caution": "Some of these results are doubtful; see the notes after them.", "cell": "Number 1 of 6. One cell's values scatter about the glass's.", "atoms_in_the_cell": {"B": 20, "N": 16, "O": 46, "Si": 20}, "structure": {"method": "A learned potential's quench, last relaxed in r²SCAN+rVV10 by our DFT code.", "cubic_cell_side_angstrom": 11.113, "positions_angstrom": {"B": [[1.39, 4.51, 6.21], [2.52, 0.14, 0.79], [2.24, 5.28, 9.44], [6.24, 2.9, 3.37], [10.81, 1.51, 3.57], [2.41, 9.51, 7.86], [5.7, 2.06, 9.76], [7.84, 1.0, 6.33], [10.04, 10.25, 2.87], [4.67, 1.06, 10.81], [4.5, 1.02, 5.4], [2.45, 7.71, 0.65], [6.15, 9.32, 2.22], [6.02, 5.48, 6.86], [8.99, 8.05, 3.16], [0.91, 2.75, 6.36], [10.03, 3.81, 3.62], [1.03, 10.62, 1.6], [0.23, 4.1, 8.63], [2.41, 6.25, 4.73]], "N": [[1.72, 5.87, 5.97], [1.95, 8.44, 6.95], [3.65, 0.1, 11.02], [7.93, 7.32, 3.89], [9.87, 0.54, 3.07], [1.68, 10.34, 4.97], [9.04, 8.91, 8.44], [2.36, 10.91, 2.2], [0.65, 3.84, 7.28], [9.95, 2.57, 4.16], [7.27, 2.16, 3.14], [8.5, 6.34, 9.21], [9.7, 7.43, 2.06], [0.0, 9.75, 2.07], [6.03, 0.76, 10.32], [10.09, 4.93, 3.01]], "O": [[4.08, 9.08, 5.5], [3.58, 1.03, 4.39], [10.88, 6.87, 7.84], [5.18, 3.61, 3.65], [4.6, 2.42, 10.58], [10.04, 3.99, 9.03], [9.13, 9.39, 3.45], [8.3, 0.56, 5.13], [5.73, 6.04, 10.7], [8.18, 0.3, 7.45], [3.43, 9.36, 8.74], [8.06, 9.91, 10.81], [1.19, 0.08, 0.35], [5.51, 0.09, 5.46], [1.88, 10.75, 7.67], [9.82, 5.25, 0.31], [1.62, 3.43, 5.36], [7.59, 4.31, 10.14], [2.69, 8.86, 11.09], [5.62, 9.42, 3.46], [5.92, 2.68, 8.59], [6.54, 8.1, 1.73], [7.7, 5.68, 1.79], [5.61, 4.25, 6.48], [2.32, 7.58, 4.35], [6.75, 8.92, 5.8], [2.23, 6.36, 8.6], [4.49, 1.97, 6.38], [4.34, 4.65, 1.51], [0.62, 1.45, 6.4], [1.14, 4.49, 9.57], [7.15, 2.18, 6.37], [3.14, 5.36, 3.96], [1.04, 1.49, 3.65], [6.32, 6.36, 5.87], [5.42, 9.3, 10.37], [9.99, 10.95, 9.28], [3.51, 6.9, 0.87], [10.43, 8.65, 10.81], [8.7, 7.17, 6.48], [3.34, 5.01, 10.18], [1.19, 7.44, 1.1], [6.25, 10.43, 1.45], [10.53, 10.34, 6.61], [5.5, 6.21, 3.25], [6.06, 5.8, 8.18]], "Si": [[9.28, 7.3, 8.0], [6.53, 10.38, 10.95], [4.46, 5.0, 3.09], [3.84, 9.65, 10.27], [9.35, 5.74, 1.79], [6.87, 5.69, 9.57], [1.34, 6.91, 7.35], [7.45, 7.47, 5.52], [9.4, 9.57, 9.98], [5.78, 2.74, 7.0], [6.88, 6.78, 2.65], [2.49, 8.84, 5.36], [9.44, 10.45, 7.8], [8.61, 1.47, 3.83], [4.28, 5.63, 0.21], [9.12, 4.92, 9.99], [2.23, 0.38, 3.79], [0.89, 10.98, 6.39], [5.52, 9.64, 5.04], [10.9, 8.28, 1.21]]}}, "density": {"method": "The volume that VASP's r²SCAN+rVV10 gave after the learned potential's quench.", "known_error": "It was 4% from the measured density (root mean square) in 45 oxide glasses and dense films.", "g_per_cm3": 2.1}, "thermal_conductivity": {"method": "Calculated by the harmonic theory of Allen and Feldman, in r²SCAN+rVV10 without spin, by our plane-wave PAW DFT code. That relaxed the cell's atoms again at its volume, to 0.003 eV/Å, and found its force constants by perturbation theory, at 500 eV and Γ. They were interpolated to 4×4×4 wavevectors, with the long-ranged forces of the Born charges. A mode's diffusivity sums its couplings to the others by the heat flux, and we gave that sum's delta function a Gaussian's standard deviation of 1.8 meV, which is four spacings of the lower half of the modes. The modes have Bose–Einstein statistics, and the structure is frozen at every temperature. Anharmonicity, the long free paths of sound waves, any electrons' heat and a film's interfaces are left out.", "known_error": "It usually reads low, and it failed its check on films. For about 55 bulk oxide glasses at room temperature, it gave a median 0.8 of the measured value, and 0.65 to 1.1 for eight in ten. About a quarter of those were measured as diffusivities, which we multiplied by our own heat capacities. For 19 oxide and nitride films the median was 0.8 too, but that range was 0.5 to 1.6, and it predicted the changes between one laboratory's films no better than assuming none. In–Zn and In–Ga–Zn oxides read 0.45 to 0.75, and no oxide of Hf or Zr could be checked. Other temperatures are nearly unchecked, and the cold values can be much lower still, as Si₃N₄'s was at 100 K.", "at_300_k_w_per_m_k": 0.822, "along_x_y_and_z_at_300_k_w_per_m_k": [0.892, 0.766, 0.808], "by_temperature_w_per_m_k": {"100 K": 0.388, "150 K": 0.546, "200 K": 0.664, "250 K": 0.753, "300 K": 0.822, "400 K": 0.92, "500 K": 0.984, "600 K": 1.03}}, "dielectric_response": {"method": "Perturbation theory in r²SCAN+rVV10 by our DFT code, on a shifted 2×2×2 mesh, with the ions' part from the harmonic modes at Γ. One soft mode can dominate that part in a cell.", "known_error": "These weren't themselves checked against measurements. In 356 oxide cells both constants were a median 2% above those of a method in VASP, whose static constant erred by about 25% against measured oxides. That one was 1.6 to 1.8 times too high for five of nine films with much La or Zr, and only 0.4 to 0.6 of the four highest measured constants, those of Nb₂O₅, SrTa₂O₆, LaLuO₃ and a bismuth borate.", "electronic_dielectric_constant": 2.41, "static_dielectric_constant": 4.0, "mean_born_charges_e": {"B": 2.04, "N": -1.91, "O": -1.64, "Si": 3.25}}, "notes_on_the_results": {"caution": ["In this cell, as last relaxed in r²SCAN+rVV10 by our DFT code, boron has only two neighbours within 2 Å at 2 of 20 sites. The learned potential's fast quench often leaves such atoms, which a real glass needn't have. In r²SCAN+rVV10, cells with them typically have a harmonic mode at 1,800 to 2,100 cm⁻¹, which cells without them lack."]}, "run_times": ["r²SCAN+rVV10 relaxation, perturbation theory with a field and Allen–Feldman sums in our DFT code (102 atoms): 402 s on 16 vCPUs (AMD EPYC)."]}